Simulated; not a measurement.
{"formula": "C3H12Li2N6O7S", "space_group": "C2/c", "property": "dielectric response", "method": {"name": "r²SCAN perturbation theory for the field, and r²SCAN+rVV10 finite displacements for the vibrations, at 0 K", "program": "dft"}, "notes": ["Harmonic stretches of bonds to H lie several per cent above the real ones.", "Any group that turns in the real crystal, and would add to the static permittivity, is held here in one orientation.", "The indices and the reflectance, at normal incidence, hold well below the gap and above the vibrations, and the polarisability is by Clausius and Mossotti's relation. A single permittivity is a mean over directions, and the single index and the reflectance follow from the mean electronic permittivity. The principal indices are listed lowest first, and the birefringence is their spread.", "Tensors have x along a and y in the plane of a and b, and a Born tensor is that of the atom at its site's listed position, with a row for each direction of the field. An element's sites are numbered in the structure's order.", "The listed frequencies are harmonic, at Γ and transverse, with each degenerate set given once. Stability away from Γ wasn't calculated.", "The remaining notes are on the crystal's structure and ground state.", "The gap in r²SCAN+rVV10 is typically 20 to 30% too narrow, by our tests."], "structure": {"cell": {"a": 17.01, "b": 9.178, "c": 7.678, "beta": 112.79}, "sites": [["Li", "8f", 0.0707, 0.1923, 0.1695], ["C", "4e", 0, 0.4586, 0.25], ["C", "8f", 0.2455, 0.3312, 0.2362], ["O", "4e", 0, 0.3219, 0.25], ["O", "8f", 0.0042, 0.1755, 0.9093], ["O", "8f", 0.0771, 0.0121, 0.3059], ["O", "8f", 0.176, 0.2907, 0.243], ["N", "8f", 0.0639, 0.4646, 0.7306], ["N", "8f", 0.1796, 0.209, 0.6285], ["N", "8f", 0.247, 0.4159, 0.0949], ["H", "8f", 0.0522, 0.3593, 0.6865], ["H", "8f", 0.1043, 0.4753, 0.1912], ["H", "8f", 0.1248, 0.1588, 0.617], ["H", "8f", 0.1816, 0.2478, 0.5066], ["H", "8f", 0.1915, 0.433, 0.9839], ["H", "8f", 0.1967, 0.0496, 0.9073], ["S", "4e", 0, 0.9194, 0.25]], "relaxed_in": "r²SCAN+rVV10", "starting_structure": "a calculated one from the Materials Project"}, "values": {"static_permittivity": 5.19, "electronic_permittivity": 2.4, "ionic_permittivity": 2.79, "refractive_index": 1.55, "principal_refractive_indices": [1.513, 1.528, 1.604], "birefringence": 0.091, "reflectance_below_the_gap": 0.046, "electronic_polarisability_Å3_per_formula_unit": 21.0, "static_permittivity_tensor": [[5.54, 0, 0.5], [0, 5.55, 0], [0.5, 0, 4.46]], "electronic_permittivity_tensor": [[2.57, 0, 0.04], [0, 2.33, 0], [0.04, 0, 2.29]], "born_charges_e": [{"site": "Li", "mean": 1.14, "tensor": [[1.1, 0.15, 0.02], [0.02, 1.21, 0.05], [0.05, 0.07, 1.11]]}, {"site": "C1", "mean": 1.88, "tensor": [[2.64, 0, -0.41], [0, 2.61, 0], [0.05, 0, 0.38]]}, {"site": "C2", "mean": 1.85, "tensor": [[2.62, 0.44, 0.31], [0.37, 1.05, -0.97], [0.13, -0.89, 1.89]]}, {"site": "O1", "mean": -1.35, "tensor": [[-1.07, 0, 0.16], [0, -2.3, 0], [0.04, 0, -0.67]]}, {"site": "O2", "mean": -1.47, "tensor": [[-1.18, 0.21, 0.27], [0.23, -1.57, -0.48], [0.17, -0.43, -1.65]]}, {"site": "O3", "mean": -1.48, "tensor": [[-1.97, -0.54, -0.29], [-0.5, -1.46, -0.12], [-0.2, -0.16, -1.0]]}, {"site": "O4", "mean": -1.43, "tensor": [[-2.35, -0.34, -0.02], [-0.37, -0.93, 0.2], [0.1, 0.12, -1.02]]}, {"site": "N1", "mean": -1.14, "tensor": [[-1.6, 0.38, -0.17], [0.44, -1.1, 0.07], [-0.2, 0.03, -0.73]]}, {"site": "N2", "mean": -1.07, "tensor": [[-1.25, 0.32, -0.4], [0.26, -0.8, 0.24], [-0.4, 0.27, -1.17]]}, {"site": "N3", "mean": -1.06, "tensor": [[-0.9, -0.2, 0.19], [-0.14, -1.05, 0.45], [0.21, 0.44, -1.22]]}, {"site": "H1", "mean": 0.48, "tensor": [[0.24, 0.01, 0.12], [0.08, 0.83, 0.05], [0.04, 0.05, 0.36]]}, {"site": "H2", "mean": 0.43, "tensor": [[0.57, -0.32, 0.15], [-0.2, 0.36, 0.04], [0.07, 0, 0.37]]}, {"site": "H3", "mean": 0.44, "tensor": [[0.72, -0.02, -0.03], [-0.01, 0.35, 0.11], [0.01, 0.08, 0.25]]}, {"site": "H4", "mean": 0.47, "tensor": [[0.27, -0.02, -0.21], [0.03, 0.46, -0.13], [-0.18, -0.15, 0.67]]}, {"site": "H5", "mean": 0.41, "tensor": [[0.36, -0.11, 0.18], [-0.15, 0.38, -0.02], [0.19, -0.02, 0.49]]}, {"site": "H6", "mean": 0.46, "tensor": [[0.77, 0.15, 0.11], [0.09, 0.38, 0.08], [0.03, 0.08, 0.24]]}, {"site": "S", "mean": 3.41, "tensor": [[3.65, 0, -0.19], [0, 3.47, 0], [-0.09, 0, 3.11]]}], "infrared_active_frequencies_cm-1": [47, 54, 72, 75, 83, 90, 95, 118, 122, 132, 138, 139, 148, 152, 164, 166, 169, 184, 203, 205, 238, 376, 394, 394, 424, 429, 434, 449, 458, 472, 510, 523, 550, 554, 565, 593, 595, 600, 601, 615, 631, 640, 649, 652, 664, 700, 709, 747, 755, 758, 785, 806, 808, 1005, 1020, 1035, 1035, 1079, 1081, 1123, 1137, 1139, 1149, 1188, 1191, 1217, 1474, 1494, 1497, 1584, 1613, 1624, 1630, 1646, 1646, 1665, 1687, 1719, 3382, 3403, 3421, 3423, 3447, 3454, 3532, 3535, 3555, 3556, 3590, 3595], "permittivity_that_each_adds": [0.16, 0.02, 0.0, 0.01, 0.02, 0.16, 0.1, 0.26, 0.01, 0.0, 0.02, 0.0, 0.01, 0.2, 0.0, 0.13, 0.04, 0.01, 0.11, 0.13, 0.02, 0.02, 0.17, 0.1, 0.06, 0.06, 0.05, 0.01, 0.05, 0.08, 0.03, 0.03, 0.03, 0.0, 0.11, 0.01, 0.02, 0.03, 0.01, 0.01, 0.0, 0.0, 0.06, 0.06, 0.03, 0.04, 0.0, 0.01, 0.0, 0.0, 0.0, 0.0, 0.0, 0.0, 0.0, 0.0, 0.0, 0.01, 0.01, 0.02, 0.05, 0.04, 0.01, 0.0, 0.0, 0.0, 0.02, 0.0, 0.01, 0.0, 0.0, 0.01, 0.0, 0.01, 0.02, 0.0, 0.02, 0.01, 0.0, 0.0, 0.0, 0.0, 0.0, 0.0, 0.0, 0.0, 0.01, 0.0, 0.01, 0.0], "other_optical_frequencies_cm-1": [54, 74, 75, 87, 89, 94, 108, 117, 128, 130, 132, 134, 134, 139, 146, 159, 165, 173, 184, 185, 185, 203, 219, 229, 376, 378, 406, 439, 441, 454, 464, 492, 500, 514, 527, 535, 549, 583, 587, 590, 595, 606, 609, 624, 637, 638, 649, 676, 692, 721, 743, 744, 753, 780, 784, 801, 1003, 1022, 1036, 1039, 1085, 1086, 1115, 1130, 1131, 1149, 1195, 1195, 1216, 1479, 1508, 1525, 1577, 1613, 1614, 1617, 1640, 1651, 1680, 1688, 1688, 3385, 3407, 3420, 3423, 3436, 3441, 3530, 3533, 3557, 3566, 3590, 3597], "highest_polar_longitudinal_frequency_cm-1": 3608}, "ground_state": {"method": "r²SCAN+rVV10", "program": "dft", "energy_above_hull_meV_per_atom": 2, "magnetic_order": "none"}, "notes_on_the_results": {"notes": ["Of the 2.79 that the ions add to the mean permittivity, 0.26 comes from the vibration at 118 cm⁻¹ (kinetic energy 62% O and 29% N). The lowest vibration that adds 0.1 or more is at 47 cm⁻¹ (51% O, 31% N and 11% C), and adds 0.16. The polar vibrations' mean frequency, weighted by what each adds and taken over inverse squares, is 131 cm⁻¹.", "The lowest optical vibration's kinetic energy is 51% O, 31% N and 11% C, and the highest one's 91% H.", "The structure's symmetry forbids piezoelectricity."], "on_the_method": {"known_error": "In our tests against measurements, in r²SCAN, electronic permittivities of main-group and closed-shell compounds were typically 4% too high (65 crystals), and static ones under 20 were 4% off (85, mostly measured at room temperature), but no tested crystal was molecular or hydrogen-bonded."}}, "run_times": {"this_property": ["r²SCAN+rVV10 finite-difference Γ-point phonons with their ground state (62 atoms, 24 k-points): 15 min on 16 vCPUs (Intel Xeon).", "r²SCAN DFPT permittivity and Born charges with their ground state (62 atoms, 24 k-points, further k-points of its own for the field's response): 49 s on 16 vCPUs (Intel Xeon).", "Together these used 4.3 vCPU-hours."]}}